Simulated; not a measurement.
{"formula": "CuCoSiS4", "space_group": "Imma", "property": "electric field gradients and quadrupole couplings", "method": {"name": "r²SCAN", "program": "dft", "known_error": "In our tests on 74 crystals, 83 quadrupole couplings of various elements lay typically 10% from the measured ones, and within 25% four times in five, though small ones can be far off."}, "notes": ["The gradients are for atoms at rest. Vzz is the tensor's principal value of largest size. A coupling is the size of eQVzz/h, for the isotope's tabulated quadrupole moment Q (Stone, IAEA, INDC(NDS)-0833, 2021). A site's number counts its element's sites in the structure's order.", "The remaining notes are on the crystal's structure and ground state.", "r²SCAN puts Cu's and Ag's filled d levels too high, so such a compound's gap is typically 0.6 to 1.1 eV too narrow, and can close."], "caution": "Some of these results are doubtful; see the notes after them.", "values": {"sites": {"Cu": {"Vzz_1e21_V_per_m2": 0.63, "asymmetry": 0.83, "Vzz_axis": "along a", "isotope": "63Cu", "quadrupole_coupling_size_MHz": 3.33, "highest_NQR_line_MHz": 1.85}, "Co": {"Vzz_1e21_V_per_m2": 1.18, "asymmetry": 0.65, "isotope": "59Co", "quadrupole_coupling_size_MHz": 12.0, "highest_NQR_line_MHz": 2.45}, "Si": {"Vzz_1e21_V_per_m2": -1.64, "asymmetry": 0.01}, "S1": {"Vzz_1e21_V_per_m2": 3.1, "asymmetry": 0.6, "isotope": "33S", "quadrupole_coupling_size_MHz": 5.21, "highest_NQR_line_MHz": 2.76}, "S2": {"Vzz_1e21_V_per_m2": -2.91, "asymmetry": 0.33, "isotope": "33S", "quadrupole_coupling_size_MHz": 4.89, "highest_NQR_line_MHz": 2.49}}}, "structure": {"cell": {"a": 6.801, "b": 6.753, "c": 9.481}, "sites": [["Cu", "4e", 0, 0.25, 0.6308], ["Co", "4c", 0.25, 0.25, 0.25], ["Si", "4a", 0, 0, 0], ["S", "8h", 0, 0.0261, 0.2392], ["S", "8i", 0.2664, 0.25, 0.489]], "relaxed_in": "r²SCAN", "starting_structure": "a guess, made by putting other elements into a known structure and scaling its cell"}, "ground_state": {"method": "r²SCAN", "program": "dft", "energy_above_hull_meV_per_atom": 0, "magnetic_order": "none"}, "notes_on_the_results": {"notes": ["By Löwdin's projections, Cu's d orbitals hold 9.74 electrons, and dxy + dx²−y² − (dxz + dyz)/2 − dz² is 0.00, with z along the axis of Vzz. These counts move charge from anions to cations, so they compare only between sites with like neighbours, and to about 0.03 electron. A positive imbalance makes Vzz more positive, but uneven p orbitals, which aren't counted, often outweigh it.", "Where the asymmetry is near 1, Vzz's sign and axis say little."]}, "run_times": {"this_property": ["r²SCAN single point with electric field gradients (14 atoms, 192 k-points): 25 s on 4 vCPUs (AMD EPYC).", "r²SCAN single point (14 atoms, 192 k-points): 34 s on 4 vCPUs (AMD EPYC).", "Together these used 3.9 vCPU-minutes."]}}